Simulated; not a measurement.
{"formula": "CaLa2Au6", "space_group": "P6/mmm", "property": "plasma frequency and Fermi velocity", "method": {"name": "r²SCAN", "program": "The DFT code and BoltzTraP2 26.3.1", "known_error": "In our tests on 28 metals, its plasma frequencies missed the measured ones by 13% in the median and were mostly too high, most of all in the magnets Fe and FeSn, at 1.7 and 2.6 times the measured."}, "notes": ["BoltzTraP2 interpolated the bands from 540 irreducible k-points. The sums over the Fermi surface are at 300 K, without spin–orbit coupling. The plasma frequency is Drude's, unscreened. All electrons are taken to have one mean free path λ, which isn't calculated. Correlations that make electrons heavier are left out."], "values": {"plasma_frequency_eV": 4.53, "rms_fermi_velocity_1e5_m_per_s": 5.41, "resistivity_times_mean_free_path_1e-16_ohm_m2": 14.3, "lowest_plasma_frequency_eV": 3.57, "highest_plasma_frequency_eV": 4.94, "resistivity_times_mean_free_path_along_best_axis_1e-16_ohm_m2": 12.8, "resistivity_times_mean_free_path_along_worst_axis_1e-16_ohm_m2": 18.6}, "structure": {"cell": {"a": 8.214, "c": 3.673}, "sites": [["Ca", "1a", 0, 0, 0], ["La", "2c", "1/3", "2/3", 0], ["Au", "6k", 0.3316, 0, 0.5]], "relaxed_in": "r²SCAN", "starting_structure": "a calculated one from the Alexandria database"}, "ground_state": {"method": "r²SCAN", "program": "dft", "energy_above_hull_meV_per_atom": 13, "magnetic_order": "none"}, "notes_on_the_results": {"notes": ["The plasma frequency is 4.94 eV in the ab plane and 3.57 along c, with a root mean square of 4.53. On their own k-mesh, these sums have 0.64 states per eV and atom at the Fermi level.", "The resistivity times λ is 12.8 × 10⁻¹⁶ Ω m² in the ab plane and 18.6 along c, with a harmonic mean of 14.3."]}, "run_times": {"this_property": ["r²SCAN single point with band energies (9 atoms, 275 k-points, bands at 49 k-points): 20 s on 4 vCPUs (AMD EPYC).", "r²SCAN single point with band energies, 6 runs (9 atoms, 275 k-points): from 10 s (bands at 100 k-points) to 18 s (bands at 320 k-points) on 16 vCPUs (AMD EPYC), summing to 88 s.", "BoltzTraP2, band interpolation and Boltzmann transport, 4 runs (9 atoms): from 7 s (7 bands, 49 irreducible k-points) to 11 s (7 bands, 540 irreducible k-points) on 4 vCPUs (Intel Xeon), summing to 32 s.", "Together these used 27 vCPU-minutes."]}}